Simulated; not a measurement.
{"formula": "Ca2Ge3O8", "space_group": "C2/m", "property": "point defect", "of": {"defect": "interstitial H"}, "method": {"name": "r²SCAN supercell at one k-point, searched from several starting structures in PBEsol, corrected for its size, and set against HSE06's band edges", "program": "VASP 6.6.1, with our DFT code for the band edges and the permittivity, and pydefect 0.10.1 for the correction", "known_error": "Hydrogen's levels were 0.07 eV from measured ones on average in eight semiconductors, though in wide gaps it came out deep where a shallow state is also seen; formation energies were 0.5 eV off for Schottky and Frenkel pairs, nearly all in halides, and a like calculation of neutral oxygen vacancies was 0.8 eV off."}, "notes": ["Charges from +1 to −1 were calculated, in a supercell of 78 atoms whose images lie 9.8 Å apart. There, at one mean-value k-point, away from Γ, VASP relaxed eleven defect structures with PBEsol, and then, with r²SCAN, the best at each charge that the defect held. A relaxation stops, often at its first step in the second functional, once it is predicted to gain under 4 meV more in the first or 8 meV in the second, and that gain is counted. One that runs out of steps may have up to 50 meV left. The size correction (after Kumagai and Oba) uses a static permittivity of 8.2 to 12.4 by axis.", "Only its likeliest places were calculated, so a lower one may have been missed. Only the nearest neighbours are listed, so longer bonds may be left out. HSE06 often makes so wide a gap too narrow, by a few tenths of an eV or, in the widest, by over 2 eV, so levels may lie further from one edge or both than is given, and one just inside the true gap may be missed. The edges' error also passes into the formation energies of charged states, and of those with a shallow or localised carrier.", "The remaining notes are on the crystal's structure and ground state.", "The gap in r²SCAN is typically 20 to 30% too narrow, by our tests."], "caution": "Some of these results are doubtful; see the notes after them.", "structure": {"cell": {"a": 11.143, "b": 5.88, "c": 4.92, "beta": 110.17}, "sites": [["Ca", "4i", 0.2771, 0, 0.8354], ["Ge", "2a", 0, 0, 0], ["Ge", "4h", 0, 0.2642, 0.5], ["O", "4i", 0.0972, 0, 0.4031], ["O", "4i", 0.3948, 0, 0.5387], ["O", "8j", 0.0983, 0.2205, 0.8899]], "relaxed_in": "r²SCAN", "starting_structure": "a calculated one from the Open Quantum Materials Database"}, "values": {"host_band_gap_eV": 5.06, "stable_charges": [1, -1], "further_charges_may_be_stable": true, "transition_levels": [{"charges": "+1/-1", "above_valence_band_eV": 4.26, "below_conduction_band_eV": 0.8}], "formation_energy_with_fermi_level_at_valence_band_top_eV": {"+1": -2.11, "-1": 6.42}, "formation_energy_with_fermi_level_in_mid_gap_eV": 0.42, "growth_for_these_energies": {"favours_the_defect": "most", "chemical_potentials_from_elements_at_0_K_eV": {"H": -0.71}, "in_equilibrium_with": ["H₂ gas at 1000 K and 1 bar"]}}, "ground_state": {"method": "r²SCAN", "program": "our DFT code", "energy_above_hull_meV_per_atom": 18, "magnetic_order": "none"}, "notes_on_the_results": {"notes": ["Aligned by the mean electrostatic potential, HSE06's valence-band top lies 0.85 eV below r²SCAN's, and its conduction-band bottom 0.35 eV above r²SCAN's, whose gap is 3.87 eV with the supercell's settings. Unless it is said below, a deep level stays put while those edges move, so its depth changes by that edge's shift.", "The level (+1/−1) takes more than one electron at once, but there the charge 0 lies 0.09 eV higher with its electron self-trapped (and its self-interaction taken out), so near that a negative U isn't shown.", "At a charge of +1, it has 1 O at 0.98 Å. At a charge of −1, it has 1 Ge at 1.56 Å and 1 Ca at 2.26 Å, and one O atom has moved 0.8 Å away from it.", "The following capture's numbers are only for information, and aren't settled, since one of its two states is never stable. At a charge of 0 the defect can capture a hole from the valence-band top, which frees 4.36 eV. The atoms then move, by 3.2 amu^½ Å in mass-weighted distance, and give 1.97 eV to phonons, so the emission peaks at 2.38 eV. Of that relaxation, 0.38 eV is the correction for the cell's size, mostly for the ions' polarisation beyond it. The motion and its forces are only those within the cell. By the forces that set off that motion, the phonons' mean energy is 56 meV, and so the Huang–Rhys factor is 35. That makes the band 0.78 eV wide at half its height in the cold, and 0.88 eV at 300 K. The two states' parabolas cross 0.72 eV up, which is the classical barrier to capture without light. Any error in HSE06's gap passes into these energies. This capture is at the level (+1/0), 4.36 eV above the valence-band top and 0.70 eV below the conduction-band bottom. That isn't among the levels above, since the state at a charge of 0 misses being stable by 0.09 eV where it comes nearest. In that state the electron traps itself. 40% of its orbital is on one Ge, with 49% in all on five O nearby. The Ge's 6 bonds to O, of 1.85 to 2.04 Å, lengthen by between 0.02 and 0.44 Å.", "With the Fermi level at the valence-band top, the formation energy is 2.25 eV at a charge of 0. By these runs that charge is never stable.", "H₂ is taken as no richer than at 1000 K and 1 bar, and all else is at 0 K. Steam and hydrogen's other gaseous compounds are counted only as solids at 0 K, so in a crystal that hydrogen reduces easily the true formation energy is higher. With the Fermi level less than 2.11 eV above the valence-band top its energy is below zero, so it would form until it had pushed the Fermi level back."]}, "run_times": {"this_property": ["Our DFT code, r²SCAN single point (13 atoms, 60 k-points): 5 s on 4 vCPUs (Intel Xeon).", "Our DFT code, HSE06 single point with band energies (13 atoms, 32 k-points, bands at 4 k-points): 42 s on 16 vCPUs (AMD EPYC).", "Our DFT code, r²SCAN single point with band energies (13 atoms, 135 k-points, bands at 4 k-points): 11 s on 4 vCPUs (AMD EPYC).", "Our DFT code, r²SCAN DFPT Γ-point phonons, permittivity and Born charges with their ground state (13 atoms, 60 k-points, further k-points of its own for the field's response): 46 s on 4 vCPUs (Intel Xeon 6975P-C).", "pydefect, finite-size charge corrections, 14 runs: 2 to 3 s each on 4 vCPUs (AMD EPYC), summing to 35 s.", "Its runs, timed or not, include those on the perfect crystal, and any on an element, but not those behind its hull of competing phases."]}}